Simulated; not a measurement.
{"formula": "IrPtB", "space_group": "P2_1/m", "property": "relaxed structure and formation energy", "method": {"name": "r²SCAN", "program": "our DFT code", "known_error": "On alloys and other crystals with few anions or none in our tests, it missed measured formation enthalpies by 0.05 eV per atom and volumes by 1.5% on average. Its competing phases and elements may have used any of our builds. Put on one zero, their energies agreed within 0.13 meV per atom in nine of ten, but about one magnetic run in fifty ended in another state."}, "notes": ["The values with spin–orbit coupling rest on a further run, with no atom moved. All the others leave it out. In our tests on six compounds, our DFT code and VASP differed by 0.01 eV per atom on average in the coupling's effect on the formation energy.", "The hull is built from a list of measured and predicted phases of these elements, in the same method. Most of those were relaxed by a learned potential and then loosely by DFT, which in a few left the potential's cell as it was.", "In our tests the cohesive energies of 22 transition metals missed by 0.4 eV per atom on average, and a compound carries its elements' errors in proportion.", "The states at the Fermi level are averaged over about 0.1 eV.", "The formation energy is relative to fcc Ir, fcc Pt and α-rhombohedral B."], "values": {"formation_energy_eV_per_atom": -0.212, "energy_above_hull_meV_per_atom": 77, "cohesive_energy_eV_per_atom": 6.54, "band_gap_eV": 0.0, "states_at_fermi_level_per_eV_per_atom": 0.4, "unenhanced_sommerfeld_coefficient_mJ_per_K2_per_mol_of_atoms": 0.95, "density_g_per_cm3": 17.29, "volume_Å3_per_atom": 12.75, "magnetic_order": "none", "formation_energy_with_spin_orbit_eV_per_atom": -0.186, "band_gap_with_spin_orbit_eV": 0.0, "states_at_fermi_level_with_spin_orbit_per_eV_per_atom": 0.4, "dimensions_of_bonding": 3, "is_polar": false, "nearest_neighbours_Å": {"Ir–B": 2.1, "Pt–B": 2.19}, "neighbours": {"Ir": "3 B (1 at 2.10 and 2 at 2.14 Å), 4 Pt (2 at 2.73, 1 at 2.80 and 1 at 2.89 Å) and 4 Ir (2 at 2.77 and 2 at 2.83 Å)", "Pt": "3 B (2 at 2.19 and 1 at 2.23 Å), 4 Ir (2 at 2.73, 1 at 2.80 and 1 at 2.89 Å) and 4 Pt (2 at 2.83 and 2 at 2.86 Å)", "B": "3 Ir (1 at 2.10 and 2 at 2.14 Å) and 3 Pt (2 at 2.19 and 1 at 2.23 Å) [BIr₃Pt₃ trigonal prism]"}, "lowest_mixture_of_other_formulas": [{"formula": "Ir2B", "space_group": "P2_1/m", "share_of_atoms": 0.5, "formation_energy_eV_per_atom": -0.202, "structure_is_from": "our own calculations"}, {"formula": "Pt2B", "space_group": "Pnnm", "share_of_atoms": 0.5, "formation_energy_eV_per_atom": -0.285, "structure_is_by_analogy": true}], "energy_above_that_mixture_meV_per_atom": 32}, "structure": {"cell": {"a": 5.465, "b": 2.827, "c": 5.685, "beta": 119.48}, "sites": [["Ir", "2e", 0.25, 0.25, 0.374], ["Pt", "2e", 0.2392, 0.25, 0.8768], ["B", "2e", 0.5927, 0.25, 0.3022]], "relaxed_in": "r²SCAN", "before_relaxation": {"source": "a calculated one from the Alexandria database", "space_group": "P2_1/m", "cell": {"a": 5.115, "b": 2.902, "c": 5.656, "beta": 113}, "sites": [["Ir", "2e", 0.2454, 0.25, 0.3954], ["Pt", "2e", 0.2328, 0.25, 0.8957], ["B", "2e", 0.597, 0.25, 0.2926]]}}, "notes_on_the_results": {"notes": ["DFT reaches this structure both by itself and after a learned potential has taken the relaxation's first steps. No distortion of lower symmetry was looked for, except any that an order of spins or orbitals brings, so the crystal may be unstable against one.", "The crystal lies 77 meV per atom above another structure of this formula, one from our own calculations in space group Fddd. That structure has a formation energy of −0.289 eV per atom and 12.8 Å³ per atom, and is listed with 12 atoms in its primitive cell. On its own mesh of k-points, that structure's gap is zero in r²SCAN.", "No lower state came from starting with parallel or opposed spins."]}, "run_times": {"relaxation_and_ground_state": ["The learned potential PET-MAD, first guess at the structure, which DFT may not use (6 atoms): 9 s on 4 vCPUs (AMD EPYC).", "Our DFT code, r²SCAN single point, 12 runs (6 atoms): from 8 s (432 k-points, light settings) to 23 s (1,152 k-points) on 4 vCPUs (Intel Xeon), summing to 2.8 min.", "Our DFT code, r²SCAN single point, 4 runs (12 atoms, spin-polarised, light settings): from 4 s (210 k-points) to 14 s (216 k-points) on 16 vCPUs, summing to 30 s.", "Our DFT code, r²SCAN relaxation, 2 runs (6 atoms, 8 steps): 9 s (480 k-points) and 17 s (1,152 k-points) on 16 vCPUs (Intel Xeon).", "Our DFT code, r²SCAN relaxation, 2 runs (6 atoms): 14 s (180 k-points, 4 steps) and 25 s (192 k-points, 9 steps) on 4 vCPUs (Intel Xeon).", "Our DFT code, r²SCAN single point with band energies (6 atoms, 540 k-points, bands at 736 k-points): 14 s on 16 vCPUs (Intel Xeon).", "Our DFT code, r²SCAN single point with density of states (6 atoms, 250 k-points, 2,000-point k-mesh for the density of states): 5 s on 16 vCPUs (Intel Xeon).", "Our DFT code, r²SCAN+SOC single point with density of states (6 atoms, 250 k-points, 2,000-point k-mesh for the density of states): 38 s on 16 vCPUs (Intel Xeon).", "Together these used 44 vCPU-minutes."]}}